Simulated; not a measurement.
{"formula": "ZrO2", "space_group": "Pbca", "property": "band gap", "method": {"name": "HSE06, without phonons or spin–orbit coupling, but for the values that name the coupling", "program": "dft"}, "notes": ["The remaining notes are on the crystal's structure and ground state.", "A crystal with this formula and space group has been made, but this one began from another, predicted structure, and needn't have the same arrangement of atoms."], "structure": {"cell": {"a": 5.206, "b": 5.327, "c": 10.224}, "sites": [["Zr", "8c", 0.0413, 0.1583, 0.1381], ["O", "8c", 0.1721, 0.6636, 0.5322], ["O", "8c", 0.2481, 0.5877, 0.7751]], "relaxed_in": "r²SCAN", "starting_structure": "a calculated one from the Alexandria database"}, "values": {"band_gap_eV": 5.17, "gap_type": "direct", "valence_top_at": "Γ", "conduction_bottom_at": "Γ", "least_direct_gap_eV": 5.17, "band_gap_with_spin_orbit_eV": 5.17}, "measured": ["Measured on ZrO2 (phase not stated): band gap 5.6 eV (nominal reported gap).", "Measured on ZrO2 (phase not stated): band gap 5.68 eV.", "Measured on ZrO2 (P21/c): band gap 5.5 eV.", "Measured on ZrO2 (monoclinic, P21/c): smallest direct gap 5.3 eV (electron energy loss spectroscopy)."], "ground_state": {"method": "r²SCAN", "program": "dft", "energy_above_hull_meV_per_atom": 9, "band_gap_eV": 4.11, "magnetic_order": "none"}, "notes_on_the_results": {"notes": ["Spin–orbit coupling doesn't change the gap in r²SCAN on this structure, and so is taken not to change HSE06's.", "The remaining notes are on the crystal's structure and ground state.", "The crystal lies 9 meV per atom above another structure of this formula, a measured one (COD 2300296) in space group P2_1/c."], "on_the_method": {"known_error": "In our tests on crystals other than halides to which it gave 4 to 6 eV, HSE06 missed 14 measured band gaps by 0.4 eV on average, nearly always too narrow, and 28 edges of absorption by as much, either way."}}, "run_times": {"this_property": ["HSE06 single point with band energies (24 atoms, 18 k-points, bands at 6 k-points): 26 s on 16 vCPUs (AMD EPYC).", "r²SCAN+SOC single point with band energies (24 atoms, 36 k-points, with a search for the band edges over many further k-points): 17 s on 16 vCPUs (AMD EPYC).", "Together these used 11 vCPU-minutes.", "Of these, the runs added for a study of the band edges with spin–orbit coupling (methods run: r²SCAN+SOC) used 4.5 vCPU-minutes.", "A calculation may also rest on runs that weren't added for it."]}}